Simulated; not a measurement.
{"formula": "Rb4LiPa3S8", "space_group": "R-3m", "property": "plasma frequency and Fermi velocity", "method": {"name": "r²SCAN+rVV10", "program": "The DFT code and BoltzTraP2 26.3.1", "known_error": "In our tests on 28 metals, its plasma frequencies missed the measured ones by 13% in the median and were mostly too high, most of all in the magnets Fe and FeSn, at 1.7 and 2.6 times the measured."}, "notes": ["BoltzTraP2 interpolated the bands from 165 irreducible k-points. The sums over the Fermi surface are at 300 K, without spin–orbit coupling. The plasma frequency is Drude's, unscreened. All electrons are taken to have one mean free path λ, which isn't calculated. Correlations that make electrons heavier are left out.", "In reality an actinide's 5f bands are much changed by spin–orbit coupling and by correlation, which are left out, so these figures are only a rough guide wherever those bands reach the Fermi level.", "These are the figures of the magnetic order that is given, and can change much with that order.", "The remaining notes are on the crystal's structure and ground state.", "Few compounds of Pa have been made, so a missing competing phase is likelier than usual.", "A partly filled 5f shell has several states in r²SCAN, and a calculation can end in one that is up to 0.1 eV per atom above the lowest, with another gap and another ranking of the magnetic orders.", "r²SCAN puts the filled 5f levels of protactinium too high and the empty ones too low, which can close a gap, and then makes its magnetic order unreliable.", "r²SCAN+rVV10 can give a metal moments that are too large, or that the real one lacks, and can choose the wrong order."], "caution": "The crystal's structure or ground state is in some doubt; see the notes after the results.", "structure": {"cell": {"a": 8.117, "c": 22.948}, "sites": [["Rb", "3a", 0, 0, 0], ["Rb", "9e", 0.5, 0, 0], ["Li", "3b", 0, 0, 0.5], ["Pa", "9d", 0.5, 0, 0.5], ["S", "6c", 0, 0, 0.2323], ["S", "18h", 0.1624, 0.8376, 0.1017]], "relaxed_in": "r²SCAN+rVV10", "starting_structure": "a calculated one from the Alexandria database"}, "values": {"plasma_frequency_eV": 0.6, "rms_fermi_velocity_1e5_m_per_s": 1.03, "resistivity_times_mean_free_path_1e-16_ohm_m2": 175, "lowest_plasma_frequency_eV": 0.52, "highest_plasma_frequency_eV": 0.63, "resistivity_times_mean_free_path_along_best_axis_1e-16_ohm_m2": 154, "resistivity_times_mean_free_path_along_worst_axis_1e-16_ohm_m2": 241, "spin_polarisation_of_current_percent": 100}, "ground_state": {"method": "r²SCAN+rVV10", "program": "dft", "energy_above_hull_meV_per_atom": 46, "magnetic_order": "ferromagnetic", "kind_of_order_is_decided_in_this_method": false}, "notes_on_the_results": {"notes": ["The plasma frequency is 0.63 eV in the ab plane and 0.52 along c, with a root mean square of 0.60.", "The resistivity times λ is 154 × 10⁻¹⁶ Ω m² in the ab plane and 241 along c, with a harmonic mean of 175.", "The mean plasma frequency is 0.60 eV for the majority spin and 0.00 eV for the minority spin, which add in squares. In these sums the two spins have 0.35 and 0.00 states per eV and atom. With one relaxation time, the current's spin polarisation is 100%, in favour of the majority spin.", "The remaining notes are on the crystal's structure and ground state.", "The ground state's moments on protactinium are the spins alone, without the orbital moments that spin–orbit coupling brings. The real moments on protactinium, and their order, may be quite different, or they may vanish.", "The magnetic order is undecided, since the lowest states are too close to rank with confidence.", "Spin–orbit coupling takes the ground state's density of states at the Fermi level from 0.39 to 0.69 per eV per atom. So large a change may come from a sharp peak, and is then unreliable."]}, "run_times": {"this_property": ["r²SCAN+rVV10 single point with band energies, 5 runs (16 atoms, 8×8×8 k-mesh, spin-polarised): from 41 s (bands at 28 k-points) to 96 s (bands at 320 k-points) on 16 vCPUs (Intel Xeon), summing to 5.7 min.", "BoltzTraP2, band interpolation and Boltzmann transport, 3 runs (16 atoms, 10 bands): from 3 s (28 irreducible k-points) to 3 s (165 irreducible k-points) on 4 vCPUs (AMD EPYC), summing to 9 s.", "Together these used 92 vCPU-minutes."]}}